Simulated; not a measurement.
{"formula": "Cs5AuO2(CO3)", "space_group": "Pmm2", "property": "refractive index and optical absorption", "method": {"name": "r²SCAN+rVV10 by independent particles, moved to HSE06's gap, without excitons, local fields, phonons or spin–orbit coupling", "program": "dft", "known_error": "In our tests on 54 crystals with direct gaps over 1.2 eV, it missed the refractive index measured below the gap by 3% on average, while Abbe numbers were about a quarter too high, and absorption near the edge was often only half the measured."}, "notes": ["Local fields, which are strong in a molecule or a molecular ion, would lower the index most along its bonds, and can halve the birefringence, though they hardly changed a carbonate's. If p, d or f levels of Au form a band edge, spin–orbit coupling mixes them, which can brighten a weak or forbidden transition, though not one that parity forbids, and can shrink the spread between polarisations.", "The onsets share the error of HSE06's gap. In our tests on 150 semiconductors to which it gave 1 to 4 eV, HSE06 missed the measured gap by 0.3 eV on average, and was up to about 1 eV too narrow in ionic ones.", "Coordinates of k are in the reciprocal axes of the conventional cell.", "The remaining notes are on the crystal's structure and ground state.", "In our tests on compounds of Rh, Ir, Pd, Pt or Au with oxygen or a halogen, the gap in r²SCAN+rVV10 was typically 30 to 50% narrower than HSE06's, which may itself be too wide."], "values": {"refractive_index_at_long_wavelengths": 1.72, "electronic_permittivity": 2.96, "refractive_index_at_589_nm": 1.76, "refractive_index_at_589_nm_by_polarisation": {"along a": 1.69, "along b": 1.85, "along c": 1.74}, "birefringence_at_long_wavelengths": 0.128, "birefringence_at_589_nm": 0.162, "abbe_number": null, "onset_of_direct_absorption_at_1_per_μm_eV": 2.9, "onset_above_band_gap_eV": 0.64, "onset_of_direct_absorption_at_10_per_μm_eV": 5.16, "direct_absorption_at_589_nm_per_μm": 0, "efficiency_of_an_ideal_solar_cell_0.5_μm_thick_by_direct_absorption_percent": 4.3}, "structure": {"cell": {"a": 5.722, "b": 9.714, "c": 5.867}, "sites": [["Cs", "1a", 0, 0, 0], ["Cs", "2g", 0, 0.2606, 0.476], ["Cs", "2h", 0.5, 0.2723, 0.946], ["Au", "1b", 0, 0.5, 0.9815], ["C", "1c", 0.5, 0, 0.4951], ["O", "1c", 0.5, 0, 0.7162], ["O", "2g", 0, 0.2939, 0.9832], ["O", "2h", 0.5, 0.1158, 0.3855]], "relaxed_in": "r²SCAN+rVV10", "starting_structure": "a calculated one, made by putting other elements into a structure from the Materials Project or the Crystallography Open Database and relaxing it with the learned potential PET-OMat"}, "ground_state": {"method": "r²SCAN+rVV10", "program": "dft", "energy_above_hull_meV_per_atom": 62, "magnetic_order": "none"}, "notes_on_the_results": {"notes": ["Every transition is moved up by 1.08 eV, which makes the least direct gap 2.31 eV, as in HSE06. The band gap in HSE06 is 2.26 eV, and without phonons nothing is absorbed between the two.", "The transition across r²SCAN+rVV10's least direct gap, at the zone-boundary point k = (0, 0, 0.5), is forbidden or nearly so: its Kane energy 2|p|²/m is under 0.01 eV. No transition at that point up to 3.0 eV higher has a mean Kane energy of 1 eV.", "Direct absorption that is under 1 per μm, but can still matter in a thick piece, begins at the least direct gap of 2.31 eV.", "Some polarisation reaches 1 per μm at 2.80 eV, and at 4.23 eV all of them do, a spread of 1.44 eV. By axis, it is first reached at 4.23 eV along a, 2.80 eV along b and 3.96 eV along c.", "Up to 9 eV, the mean ε₂, smoothed by 0.1 eV, has peaks of 0.49 at 4.1 eV, 1.2 at 5.4 eV, 2.6 at 6.8 eV and 2.6 at 8.3 eV.", "The mean index rises by 0.0388 from 656 to 486 nm, for an Abbe number of 19.6, which doesn't count, since the crystal absorbs at or near those wavelengths.", "Sunlight (AM1.5G) offers 9.6 mA/cm² above the band gap of 2.26 eV, of which a film 500 nm thick on a mirror, with no reflection at its front, absorbs 2.4 by direct transitions. With only the radiative loss of a perfect absorber with that gap, a film's efficiency would be 4.3%.", "Spin–orbit coupling, which is left out, narrows the band gap by 0.07 eV, but hardly changes the least direct one."]}, "run_times": {"this_property": ["HSE06 single point with band energies (12 atoms, 75 k-points, bands at 6 k-points): 56 s on 16 vCPUs (Intel Xeon).", "r²SCAN+rVV10 single point with independent-particle optics (12 atoms, 75 k-points, 108 bands, k·p interpolation between the k-points): 84 s on 4 vCPUs (Intel Xeon).", "r²SCAN+rVV10 single point with independent-particle optics (12 atoms, 75 k-points, 1 k-point for the optics, 19 empty bands): 54 s on 4 vCPUs (Intel Xeon).", "Together these used 24 vCPU-minutes."]}}